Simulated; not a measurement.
{"formula": "CePdAsO", "space_group": "P4/nmm", "property": "magnetic ground state among collinear orders", "method": {"name": "r²SCAN", "program": "dft", "known_error": "On compounds of Ce, Yb and the actinides in our tests, it told rightly whether a magnet has a net moment or is an antiferromagnet in 29 of 41, and gave moments to 30 of 43 that have no magnetic order. Its competing phases and elements may have used any of our builds. Put on one zero, their energies agreed within 0.13 meV per atom in nine of ten, but about one magnetic run in fifty ended in another state."}, "notes": ["The moments are spins alone, and a site's is that within a sphere whose radius is about 0.4 of its atom's shortest bond.", "r²SCAN leaves the 4f electron of trivalent Ce at the Fermi level, which can make an insulator a metal. A partly filled 4f shell has several states in r²SCAN, and a calculation can end in one that is up to 0.1 eV per atom above the lowest.", "r²SCAN can give a metal moments that are too large, or that the real one lacks, and can choose the wrong order.", "The moment on Ce is the spin alone, without the orbital moment, which opposes the spin and is usually larger."], "caution": "Some of these results are doubtful; see the notes after them.", "structure": {"origin_choice": 2, "cell": {"a": 4.128, "c": 8.323}, "sites": [["Ce", "2c", 0.25, 0.25, 0.3602], ["Pd", "2a", 0.75, 0.25, 0], ["As", "2c", 0.25, 0.25, 0.8318], ["O", "2b", 0.75, 0.25, 0.5]], "relaxed_in": "r²SCAN", "starting_structure": "a calculated one, made by putting other elements into a structure from the Materials Project or the Crystallography Open Database and relaxing it with the learned potential PET-OMat"}, "values": {"magnetic_order": "antiferromagnetic", "kind_of_order_is_decided_in_this_method": true, "net_moment_μB_per_formula_unit": 0.0, "site_moments_μB": {"Ce": [0.75, -0.75]}, "list_of_orders": [{"order": "the ground state's order (spins opposed in half of the Ce–Ce pairs at 3.73 Å, half at 4.10 Å and half at 6.65 Å)", "energy_meV_per_magnetic_atom": -12.8}, {"order": "spins opposed in none of the Ce–Ce pairs at 3.73 Å, none at 4.10 Å and all at 6.65 Å", "energy_meV_per_magnetic_atom": -5.3}, {"order": "spins opposed in all of the Ce–Ce pairs at 3.73 Å, none at 4.10 Å and all at 6.65 Å", "energy_meV_per_magnetic_atom": -2.0}, {"order": "spins opposed in all of the Ce–Ce pairs at 3.73 Å, none at 4.10 Å and none at 6.65 Å", "energy_meV_per_magnetic_atom": -0.7}, {"order": "parallel spins", "energy_meV_per_magnetic_atom": 0}]}, "ground_state": {"method": "r²SCAN", "program": "dft", "energy_above_hull_meV_per_atom": 0}, "notes_on_the_results": {"notes": ["By their coarse meshes of k-points, the list's energies can be several meV off.", "Spins are opposed in half of the Ce–Ce pairs at 3.73 Å and in half at 4.13 Å. The spins form alternating (102) layers, 2.9 Å apart.", "This is the lowest state found from seven collinear starts. The list's distances and energies, per Ce, are from rougher runs with fewer k-points, on the structure relaxed from parallel spins. With the two compared states relaxed and with the full k-points, this state lies 32 meV per Ce below parallel spins. The list leaves out further states, from −0.6 up.", "In its magnetic order, a distortion strains the crystal by up to 0.3%, which is averaged out in the structure that is given."]}}